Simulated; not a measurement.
{"material": "amorphous Hf₃₉Zr₃₂Al₂₉ oxide", "family": "amorphous high-κ oxides", "design": {"base": "Hf", "second": "Al", "second_percent": 29, "third": "Zr", "third_percent": 32, "fourth": null, "fourth_percent": 0, "nitrogen": 0}, "nominal_atomic_percent": {"Al": 10.16, "Hf": 13.66, "O": 64.97, "Zr": 11.21}, "method": "The learned potential PET-MAD-S 1.6 cooled 6 melts of about 98 atoms (starting temperature 3800 to 4400 K) at 84 to 98 K/ps, with its pressure corrected to DFT's, to 45% of their starting temperature, and then to 300 K in a few ps. r²SCAN+rVV10 then relaxed each glass's atoms and volume at 0 K. Springs kept the hot anions from pairing. So fast a quench leaves more disorder than a real glass has, and the composition may really crystallise or unmix. VASP then calculated the cells in r²SCAN+rVV10 at one k-point, without spin. A cell counts as relaxed if no force is over 0.15 eV/Å. A learned potential proposes how the ions follow a strain or a field, and directions in which it slides are pinned. That can leave one cell's modulus a fifth too high. The moduli are Voigt's averages, an upper bound. Neighbours are counted within 1.32 times the cation's usual distance to its three nearest anions, and their means are over the cations. The mean bond length averages each kind of bond's median. The formation energy is from the elements' crystals and molecules, whose runs had their own cutoff and k-meshes, with no correction. The electrons' responses are plain r²SCAN's. The spectrum is of independent electrons on a finer mesh, with the empty bands raised by HSE06's shift. Tauc's line is fitted where α is 30,000 to 200,000 per cm, and no gap is given where it ends well below the cells' lowest transitions. The index is at 633 nm, from ε∞ in a finite field, with that spectrum's dispersion.", "check_against_measurements": {"summary": "Against measurements on dense films and bulk glasses of oxides and oxynitrides, this method's mean error, and its root-mean-square error in a change, were: density 1% low and 5% (45 cases); Young's modulus 18% low and 21% (29 cases); index 1% high and 3% (34 cases); dielectric constant κ 3% low and 37% (76 cases); Tauc gap 13% low and 23% (31 cases, and 1 with no value). Over amorphous materials of all sorts, they were 1% high and 2% for 50 bond lengths, and 1% high and 13% for 53 coordination numbers. No formation energy or thermal conductivity was compared.", "properties": {"density": {"bar": "met", "least_change_taken_as_resolved": "12%"}, "Young's modulus": {"bar": "missed, with an error in a change of 21% (23% among films), against a bar of 11% and 64% for predicting no change", "least_change_taken_as_resolved": "26%"}, "refractive index": {"bar": "missed, with an error in a change of 4.1% among films, against a bar of 3.5% and 19% for predicting no change", "least_change_taken_as_resolved": "7%"}, "dielectric constant κ": {"bar": "missed, with an error in a change of 37% (45% among films), against a bar of 15% and 90% for predicting no change", "least_change_taken_as_resolved": "57%"}, "Tauc gap": {"bar": "missed, with an error in a change of 23%, against a bar of 9% and 39% for predicting no change", "least_change_taken_as_resolved": "26%"}, "mean bond length": {"bar": "missed, with an error in a change of 2.7% among films, against a bar of 2% and 22% for predicting no change", "least_change_taken_as_resolved": "4%"}, "mean coordination number": {"bar": "missed, with an error in a change of 13% (15% among films), against a bar of 10% and 69% for predicting no change", "least_change_taken_as_resolved": "17%"}}}, "known_limit": "In the comparison with measurements, five of nine films with much La or Zr had a calculated κ of 1.6 to 1.8 times the measured one, though two of LaLuO₃ had a third too little. So a rise in κ that comes from adding either may not be real.", "density_g_per_cm3": {"mean": 6.565, "standard_error": 0.082, "cells": 6}, "youngs_modulus_gpa": {"mean": 136.523, "standard_error": 5.232, "cells": 6}, "refractive_index": {"mean": 2.013, "standard_error": 0.016, "cells": 4}, "static_dielectric_constant": {"mean": 16.44, "standard_error": 0.958, "cells": 4}, "tauc_gap_ev": {"mean": 5.436, "standard_error": 0.051, "cells": 4}, "mean_coordination": {"mean": 5.826, "standard_error": 0.029, "cells": 6}, "mean_bond_length_angstrom": {"mean": 2.04, "standard_error": 0.003, "cells": 6}, "formation_energy_ev_per_atom": {"mean": -3.566, "standard_error": 0.007, "cells": 6}, "reuss_lower_bound_on_youngs_modulus_gpa": 117.521, "neighbours": {"Al": {"O": {"number": 4.583, "median_distance_angstrom": 1.802}}, "Hf": {"O": {"number": 6.222, "median_distance_angstrom": 2.092}}, "O": {"Al": {"number": 0.716, "median_distance_angstrom": 1.802}, "Hf": {"number": 1.312, "median_distance_angstrom": 2.092}, "Zr": {"number": 1.112, "median_distance_angstrom": 2.132}}, "Zr": {"O": {"number": 6.47, "median_distance_angstrom": 2.132}}}, "spectrum": {"note": "Near and below the gap it includes the defect states that so fast a quench leaves.", "photon_energy_ev": [4.4, 4.9, 5.4, 5.9, 6.4, 6.9, 7.4, 7.9, 8.4], "epsilon_2": [0.0, 0.0, 0.023, 0.29, 1.112, 2.335, 3.55, 4.468, 4.833]}, "notes_on_the_results": {"remarks": ["HSE06's highest filled and lowest empty levels at Γ, which may be a defect's, lie 4.91, 5.42, 5.15, 5.42 eV apart in the cells. It puts the six levels on each side of the gap 1.16 eV further apart, on average, than r²SCAN does.", "Tauc's line is fitted to the cells' mean r²SCAN spectrum of independent electrons, raised by that much, where α is 30,000 to 200,000 cm⁻¹. α first reaches 10,000 cm⁻¹ at 5.65 eV and 100,000 cm⁻¹ at 6.25 eV.", "The cells' own indices are 2.000, 1.978, 2.051, 2.025, and those cells' mean density is 6.526 g/cm³."]}, "run_times": ["melt and quench on the learned potential PET-MAD-S 1.6 (with VASP's single points, to correct its pressure), 6 runs (97 to 100 atoms): 3,409 to 7,644 s each on 4 vCPUs (AMD EPYC, Intel Xeon).", "r²SCAN+rVV10 relaxation in VASP, 6 runs (97 to 100 atoms): 330 to 1,892 s each on 16 vCPUs (AMD EPYC, Intel Xeon).", "r²SCAN response to a field in VASP, 4 runs (97 to 100 atoms): 1,641 to 1,850 s each on 16 vCPUs (AMD EPYC).", "r²SCAN+rVV10 force constants in VASP, 4 runs (97 to 100 atoms): 503 to 866 s each on 16 vCPUs (AMD EPYC, Intel Xeon).", "r²SCAN+rVV10 elastic constants in VASP, 6 runs (97 to 100 atoms): 813 to 1,381 s each on 16 vCPUs (AMD EPYC, Intel Xeon).", "HSE06 levels in VASP, 4 runs (97 to 100 atoms): 158 to 383 s each on 16 vCPUs (AMD EPYC).", "r²SCAN optical spectrum in VASP, 4 runs (97 to 100 atoms): 635 to 931 s each on 16 vCPUs (AMD EPYC, Intel Xeon)."]}